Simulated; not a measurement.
{"formula": "GdMoO4", "space_group": "I4_1/amd", "property": "electric field gradients and quadrupole couplings", "method": {"name": "r²SCAN+U (U = 2.7 eV on Mo)", "program": "dft", "known_error": "In our tests on 74 crystals, none a known magnet or with a U, 83 quadrupole couplings lay typically 10% from the measured ones, but small ones can be far off, and in four salts with nearly degenerate d orbitals Fe's Mössbauer splittings were mostly 1.6 to 3 times too large."}, "notes": ["The gradients are for atoms at rest. Vzz is the tensor's principal value of largest size. A coupling is the size of eQVzz/h, for the isotope's tabulated quadrupole moment Q (Stone, IAEA, INDC(NDS)-0833, 2021).", "Spin–orbit coupling is left out, which can move the gradients at and beside Gd. In our tests it moved some heavy elements' by next to nothing, and Bi's in Bi₂Se₃ by over half.", "The gradient at Gd is less sure than the known error says: in our tests on three metals, Gd's was 0.4 to 1.6 times the measured one.", "The gradients are those of the magnetic state, whose order, uneven filling of the orbitals or slight distortion can give a site a gradient or an asymmetry that the structure's symmetry forbids. Where it makes a site's atoms differ, the largest is given. An NQR line leaves out the hyperfine field of that order, which would split it.", "The remaining notes are on the crystal's structure and ground state.", "The gap in r²SCAN+U may be too narrow, but a U on Mo or W can also open a gap in a crystal that is really a metal.", "r²SCAN+U can choose the wrong magnetic order, or give one to a crystal that really has none."], "caution": "The crystal's structure or ground state is in some doubt; see the notes after the results.", "structure": {"origin_choice": 2, "cell": {"a": 7.276, "c": 6.691}, "sites": [["Gd", "4a", 0, 0.75, 0.125], ["Mo", "4b", 0, 0.25, 0.375], ["O", "16h", 0, 0.0654, 0.189]], "relaxed_in": "r²SCAN+U (U = 2.7 eV on Mo)", "starting_structure": "a guess, made by putting other elements into another crystal's structure, and relaxing or resizing it with learned potentials"}, "values": {"sites": {"Gd": {"Vzz_1e21_V_per_m2": 13.5, "asymmetry": 0.0, "isotope": "155Gd", "quadrupole_coupling_size_MHz": 416, "highest_NQR_line_MHz": 208}, "Mo": {"Vzz_1e21_V_per_m2": 1.41, "asymmetry": 0.03, "isotope": "95Mo", "quadrupole_coupling_size_MHz": 0.751, "highest_NQR_line_MHz": 0.225}, "O": {"Vzz_1e21_V_per_m2": -4.39, "asymmetry": 0.52, "Vzz_axis": "at right angles to c", "isotope": "17O", "quadrupole_coupling_size_MHz": 2.72, "highest_NQR_line_MHz": 0.779}}}, "ground_state": {"method": "r²SCAN+U", "program": "dft", "energy_above_hull_meV_per_atom": 116, "magnetic_order": "antiferromagnetic"}, "notes_on_the_results": {"notes": ["By Löwdin's projections, O's p orbital along the axis of Vzz holds 1.73 electrons, and the two across it 1.58 each on average. These counts move charge from anions to cations, so they compare only between sites with like neighbours, and to about 0.03 electron. In our tests an imbalance of under 0.2 electron followed the gradient poorly.", "The remaining notes are on the crystal's structure and ground state.", "The electrons with a U may settle in several states, and this is the lowest that a search found in this cell."]}, "run_times": {"this_property": ["r²SCAN+U single point with electric field gradients (24 atoms, 108 k-points, spin-polarised): 25 s on 16 vCPUs (AMD EPYC).", "r²SCAN+U single point (24 atoms, 108 k-points, spin-polarised): 31 s on 16 vCPUs (AMD EPYC).", "Together these used 15 vCPU-minutes."]}}